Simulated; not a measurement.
{"formula": "Li3CoMnO6", "space_group": "C2", "property": "relaxed structure and formation energy", "method": {"name": "r²SCAN+U (U = 2.3 eV on Co and 1.7 eV on Mn)", "program": "dft", "known_error": "On oxides and halides with a U in our tests, it missed measured formation enthalpies by 0.03 eV per atom and volumes by 1% on average. Its competing phases and elements may have used any of our builds. Put on one zero, their energies agreed within 0.13 meV per atom in nine of ten, but about one magnetic run in fifty ended in another state."}, "notes": ["A learned potential took the relaxation's first steps, and DFT finished it. No distortion of lower symmetry was looked for, except any that an order of spins or orbitals brings, so the crystal may be unstable against one.", "The hull is built from a list of measured and predicted phases of these elements, in the same method. Most of those were relaxed by a learned potential and then loosely by DFT, which in a few left the potential's cell as it was.", "The energies of the metals with a U, and of O₂, F₂ and Cl₂, each have a shift that is fitted to measured formation enthalpies.", "A label such as Li1 counts that element's sites, in the structure's order.", "The formation energy is relative to bcc Li, Co's fitted energy, Mn's fitted energy and O₂'s fitted energy.", "Our list of phases has no other structure of this formula, so none was compared.", "In our tests on oxides, the gap in r²SCAN with a U missed measured ones by 0.5 eV on average, and was about as often too wide as too narrow.", "r²SCAN+U can choose the wrong magnetic order, or give one to a crystal that really has none."], "caution": "Some of these results are doubtful; see the notes after them.", "structure": {"cell": {"a": 4.922, "b": 8.387, "c": 5.053, "beta": 108.66}, "sites": [["Li", "2a", 0, 0, 0], ["Li", "2a", 0, 0.3237, 0], ["Li", "2b", 0, 0.8407, 0.5], ["Co", "2b", 0, 0.1764, 0.5], ["Mn", "2b", 0, 0.5156, 0.5], ["O", "4c", 0.2032, 0.3465, 0.7162], ["O", "4c", 0.2368, 0.1653, 0.2814], ["O", "4c", 0.2435, 0.0266, 0.7111]], "relaxed_in": "r²SCAN+U (U = 2.3 eV on Co and 1.7 eV on Mn)", "before_relaxation": {"source": "a calculated one from the Open Quantum Materials Database", "space_group": "C2", "cell": {"a": 4.919, "b": 8.401, "c": 4.993, "beta": 109.51}, "sites": [["Li", "2a", 0, 0, 0], ["Li", "2a", 0, 0.3334, 0], ["Li", "2b", 0, 0.8415, 0.5], ["Co", "2b", 0, 0.1768, 0.5], ["Mn", "2b", 0, 0.5162, 0.5], ["O", "4c", 0.2147, 0.3477, 0.7212], ["O", "4c", 0.2369, 0.1712, 0.277], ["O", "4c", 0.2448, 0.0273, 0.7188]]}}, "values": {"formation_energy_eV_per_atom": -1.681, "energy_above_hull_meV_per_atom": 136, "band_gap_eV": 0.6, "gap_is_direct": false, "least_direct_gap_eV": 0.64, "density_g_per_cm3": 3.88, "volume_Å3_per_atom": 8.98, "magnetic_order": "ferrimagnetic", "kind_of_order_is_decided_in_this_method": false, "net_moment_μB_per_formula_unit": 1.0, "dimensions_of_bonding": 3, "is_polar": true, "nearest_neighbours_Å": {"Co–O": 1.83, "Mn–O": 1.87, "Li–O": 2.0}, "neighbours": {"Li1": "6 O (2 at 2.06, 2 at 2.12 and 2 at 2.18 Å) [LiO₆ octahedron, angles 77 to 105°]", "Li2": "6 O (2 at 2.00, 2 at 2.02 and 2 at 2.33 Å) [LiO₆ octahedron, uneven bonds, angles 77 to 105°]", "Li3": "6 O (2 at 2.04, 2 at 2.05 and 2 at 2.09 Å) [LiO₆ octahedron, angles 81 to 99°]", "Co": "6 O (2 at 1.83, 2 at 1.85 and 2 at 1.88 Å) [CoO₆ octahedron, angles 81 to 94°]", "Mn": "6 O (2 at 1.87, 2 at 1.89 and 2 at 1.90 Å) [MnO₆ octahedron, angles 81 to 97°]", "O1 and O2": "1 Mn at 1.87 to 1.89 Å, 1 Co at 1.85 to 1.88 Å and 3 Li at 2.00 to 2.12 Å", "O3": "1 Co at 1.83 Å, 1 Mn at 1.90 Å and 3 Li (1 at 2.05, 1 at 2.18 and 1 at 2.33 Å)"}, "shortest_distances_of_other_pairs_Å": {"Li–Li": 2.72, "Li–Mn": 2.73, "Co–Mn": 2.81, "Li–Co": 2.81}, "lowest_mixture_of_other_formulas": [{"formula": "Li2MnO3", "space_group": "C2/m", "share_of_atoms": 0.545, "formation_energy_eV_per_atom": -2.198, "structure_is_from": "the Materials Project"}, {"formula": "LiCoO2", "space_group": "R-3m", "share_of_atoms": 0.364, "formation_energy_eV_per_atom": -1.699, "structure_is_from": "the Materials Project"}, {"formula": "O2", "share_of_atoms": 0.091}], "energy_above_that_mixture_meV_per_atom": 136}, "notes_on_the_results": {"notes": ["Through their 6 O, Li1 and Li2 each share edges with 5 Li, 2 Co and 2 Mn, and corners with 2 Li (Li–O–Li 165 to 169°), 2 Co and 2 Mn. Through its 6 O, Li3 shares edges with 4 Li, 3 Co and 3 Mn, and corners with 4 Li (Li–O–Li 165 to 169°). Through its 6 O, Co shares edges with 7 Li and 3 Mn, and corners with 4 Li. Through its 6 O, Mn shares edges with 7 Li and 3 Co, and corners with 4 Li.", "The magnetic order is undecided, since the lowest states are too close to rank with confidence.", "The gap depends on the order: in r²SCAN+U and on the same k-points, another state, with opposed spins and no net moment, has a gap that is 0.24 eV wider.", "Occupations of the d shells' natural orbitals, out of 1 for each spin, with U = 2.3 eV on Co and 1.7 eV on Mn: Co, majority 1.00 × 3, 0.64 × 2 and minority 0.99, 0.54, 0.52, 0.34, 0.30; Mn, majority 0.99, 0.98 × 2, 0.49 × 2 and minority 0.34, 0.33, 0.14, 0.13, 0.12.", "The electrons with a U may settle in several states, and this is the lowest that a search found in this cell.", "The band gap is indirect, from a point near k = (0.25, 1, −0.25) to a point near k = (0.55, 0, −0.56). Both edges of the gap belong to the majority spin. The least direct gap within one spin lies at a point near k = (0.32, 1, −0.34). Here k is in the reciprocal axes of the conventional cell."]}, "run_times": {"relaxation_and_ground_state": ["The learned potential PET-OMat, first guess at the structure, which DFT may not use (11 atoms): 9 s on 4 vCPUs (AMD EPYC).", "r²SCAN+U single point, 24 runs: from 10 s (11 atoms, 5×5×5 k-mesh, light settings) to 59 s (22 atoms, 60 k-points, spin-polarised, light settings) on 4 vCPUs (Intel Xeon), summing to 12 min.", "r²SCAN+U single point, 16 runs (spin-polarised): from 10 s (22 atoms, 72 k-points, light settings) to 48 s (22 atoms, 256 k-points) on 16 vCPUs (Intel Xeon), summing to 5.5 min.", "r²SCAN+U search for the lowest filling of the orbitals, 3 runs (11 atoms, 3×3×3 k-mesh, spin-polarised, light settings): 23 to 77 s each on 4 vCPUs (Intel Xeon), summing to 2.8 min.", "r²SCAN+U relaxation, 5 runs (spin-polarised): from 27 s (11 atoms, 192 k-points, 5 steps) to 73 s (11 atoms, 360 k-points, 9 steps) on 16 vCPUs (Intel Xeon), summing to 3.9 min.", "r²SCAN+U single point with band energies, 3 runs (11 atoms, 8×8×8 k-mesh, spin-polarised): from 18 s (bands at 21 k-points) to 33 s (bands at 368 k-points) on 16 vCPUs (Intel Xeon), summing to 71 s.", "Together these used 3.8 vCPU-hours."]}}